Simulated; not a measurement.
{"formula": "AgC3N2H6S", "space_group": "P-1", "property": "Seebeck coefficient against doping and temperature", "of": {"carriers": "electrons"}, "method": {"name": "Boltzmann equation at a constant relaxation time, on HSE06's bands with spin–orbit coupling, as our own script fitted them to its levels and r²SCAN's", "program": "The DFT code and BoltzTraP2 26.3.1", "known_error": "In our only tests with gaps over 1 eV in r²SCAN, on three oxides and TiCoSb, whose gaps reach 2.2 eV, it fell short of all 14 measured coefficients, typically by a third."}, "notes": ["BoltzTraP2 interpolated the bands from 252 k-points that symmetry leaves distinct, and misses further points near the edges by about 1 meV.", "Each mass is that of one parabolic band with as many electrons and the same conductivity or Seebeck coefficient.", "The values without an axis are for grains of all orientations side by side. In so low a symmetry the axes are the conductivity's principal ones, which are found anew at each doping and temperature.", "While one sign of carrier conducts, the coefficient depends on how the relaxation time changes with energy, and not on its length. The second set of values has scattering in proportion to the density of states, which in doped crystals missed measurements by more, nearly always falling short, and sometimes had the wrong sign.", "The highest power factor is sought among the dopings of 10¹⁷ to 10²¹ per cm³ that give the coefficient the carriers' own sign, and leave the Fermi level within 0.5 eV of the gap.", "Doping only moves the Fermi level in the static crystal's bands, which is crude at 10²¹ per cm³. Phonon drag and polarons are left out, and whether the crystal can be so doped or so heated isn't calculated.", "The remaining notes are on the crystal's structure and ground state.", "r²SCAN+rVV10 puts Cu's and Ag's filled d levels too high, so such a compound's gap is typically 0.6 to 1.1 eV too narrow, and can close."], "structure": {"cell": {"a": 5.909, "b": 6.994, "c": 7.371, "alpha": 73.72, "beta": 70.31, "gamma": 81.85}, "sites": [["Ag", "2i", 0.0287, 0.1491, 0.1051], ["C", "2i", 0.3915, 0.7541, 0.1337], ["C", "2i", 0.4621, 0.0629, 0.4116], ["C", "2i", 0.4997, 0.7169, 0.6337], ["N", "2i", 0.2424, 0.6766, 0.6912], ["N", "2i", 0.3988, 0.2592, 0.9345], ["H", "2i", 0.1904, 0.7002, 0.5679], ["H", "2i", 0.2215, 0.5295, 0.7613], ["H", "2i", 0.2708, 0.0466, 0.4383], ["H", "2i", 0.3956, 0.3421, 0.4953], ["H", "2i", 0.4381, 0.9907, 0.7216], ["H", "2i", 0.4358, 0.3632, 0.242], ["S", "2i", 0.0977, 0.7668, 0.2354]], "relaxed_in": "r²SCAN+rVV10", "starting_structure": "a measured one from the Crystallography Open Database"}, "values": {"net_doping_per_cm3": [1e+18, 1e+19, 1e+20, 1e+21], "seebeck_coefficient_microvolt_per_K": {"300 K": [-534, -338, -153, -37], "600 K": [-620, -423, -230, -69], "900 K": [-668, -470, -274, -96]}, "seebeck_coefficient_with_scattering_by_density_of_states_microvolt_per_K": {"300 K": [-487, -291, -112, -8], "600 K": [-567, -369, -177, -23], "900 K": [-614, -416, -221, -48]}, "seebeck_coefficient_by_axis_microvolt_per_K": {"best conducting": {"300 K": [-533, -336, -152, -43], "600 K": [-623, -425, -233, -82], "900 K": [-676, -478, -283, -111]}, "second": {"300 K": [-533, -336, -152, -35], "600 K": [-617, -420, -226, -56], "900 K": [-659, -461, -264, -72]}, "third": {"300 K": [-548, -351, -161, -4], "600 K": [-618, -419, -222, -29], "900 K": [-651, -453, -254, -57]}}, "conductivity_over_relaxation_time_1e18_per_ohm_m_s": {"300 K": [0.025, 0.25, 2.4, 17], "600 K": [0.022, 0.22, 2.1, 15], "900 K": [0.018, 0.18, 1.8, 13]}, "conductivity_over_relaxation_time_by_axis_1e18_per_ohm_m_s": {"best conducting": {"300 K": [0.042, 0.42, 4.0, 30], "600 K": [0.037, 0.37, 3.6, 28], "900 K": [0.032, 0.32, 3.1, 25]}, "second": {"300 K": [0.024, 0.24, 2.3, 16], "600 K": [0.021, 0.21, 2.0, 14], "900 K": [0.017, 0.17, 1.6, 11]}, "third": {"300 K": [0.0074, 0.075, 0.77, 4.3], "600 K": [0.0069, 0.069, 0.67, 3.7], "900 K": [0.0055, 0.055, 0.53, 3.1]}}, "fermi_level_above_the_conduction_band_bottom_eV": {"300 K": [-0.1, -0.04, 0.04, 0.22], "600 K": [-0.25, -0.13, 0.0, 0.21], "900 K": [-0.43, -0.25, -0.07, 0.18]}, "conductivity_mass_in_electron_masses": {"300 K": [1.1, 1.1, 1.2, 1.7], "600 K": [1.3, 1.3, 1.4, 1.9], "900 K": [1.6, 1.6, 1.6, 2.1]}, "seebeck_mass_in_electron_masses": {"300 K": [1.4, 1.4, 1.4, 1.2], "600 K": [1.3, 1.3, 1.3, 1.2], "900 K": [1.3, 1.3, 1.3, 1.1]}, "highest_power_factor_over_relaxation_time_1e10_W_per_m_K2_s": {"300 K": 5.6, "600 K": 12, "900 K": 17}, "doping_at_that_power_factor_per_cm3": {"300 K": 1e+20, "600 K": 2e+20, "900 K": 3e+20}, "seebeck_coefficient_at_that_power_factor_microvolt_per_K": {"300 K": -145, "600 K": -162, "900 K": -175}, "gap_of_these_bands_eV": 4.39}, "ground_state": {"method": "r²SCAN+rVV10", "program": "dft", "energy_above_hull_meV_per_atom": 168, "magnetic_order": "none"}, "notes_on_the_results": {"notes": ["The bands are r²SCAN's, corrected by a fit to HSE06's own levels at 40 k-points. Near the edges the fit misses a point that is left out of it by about 2 meV, on average.", "The bands have a gap of 4.39 eV, against a gap of 3.45 eV in r²SCAN with spin–orbit coupling.", "Within 0.3 eV of their bottom, the conduction bands have minima at the zone-boundary point k = (0, 0.5, 0) (one valley). Here k is in the reciprocal axes of the conventional cell. Valleys with a barrier of under 15 meV between them count as one.", "The remaining notes are on the crystal's structure and ground state.", "Its volume ends 6% smaller than in the measured structure from which it began. The calculation leaves out thermal and zero-point expansion."]}, "run_times": {"this_property": ["r²SCAN single point (26 atoms, 36 k-points): 14 s on 4 vCPUs (AMD EPYC).", "r²SCAN single point (26 atoms, 175 k-points): 17 s on 16 vCPUs (AMD EPYC).", "r²SCAN single point with band energies, 2 runs (26 atoms, 36 k-points): 8 s (bands at 156 k-points) and 10 s (bands at 59 k-points) on 16 vCPUs (AMD EPYC).", "r²SCAN+SOC single point with band energies, 5 runs (26 atoms, 36 k-points): from 14 s (bands at 10 k-points) to 39 s (bands at 83 k-points) on 16 vCPUs (AMD EPYC), summing to 2.4 min.", "Gaussian-process model of a hybrid's correction to the bands, 3 runs: 1 s each on 4 vCPUs (Intel Xeon), summing to 3 s.", "HSE06+SOC single point with band energies, 2 runs (26 atoms, 18 k-points, light settings): 83 s (bands at 12 k-points) and 2.0 min (bands at 18 k-points) on 16 vCPUs (AMD EPYC).", "BoltzTraP2, band interpolation and Boltzmann transport (26 atoms, 9 bands, 252 irreducible k-points): 3 s on 4 vCPUs (Intel Xeon).", "BoltzTraP2, band interpolation and search for valleys (26 atoms, 9 bands, 252 irreducible k-points): 2 s on 4 vCPUs (Intel Xeon).", "Together these used 1.7 vCPU-hours."]}}